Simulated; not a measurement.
{"material": "amorphous Al₇₁B₂₉ oxynitride with 23% N", "family": "silicate glasses and oxynitrides", "design": {"base": "Al", "second": "B", "second_percent": 29, "third": null, "third_percent": 0, "fourth": null, "fourth_percent": 0, "nitrogen": 23}, "nominal_atomic_percent": {"Al": 30.27, "B": 12.37, "N": 13.19, "O": 44.17}, "method": "The learned potential PET-MAD-S 1.6 cooled 6 melts of about 102 atoms (starting temperature 3300 to 4000 K) at 91 to 110 K/ps, with its pressure corrected to DFT's, to 45% of their starting temperature, and then to 300 K in a few ps. r²SCAN+rVV10 then relaxed each glass's atoms and volume at 0 K. Springs kept the hot anions from pairing. So fast a quench leaves more disorder than a real glass has, and the composition may really crystallise or unmix. VASP then calculated the cells in r²SCAN+rVV10 at one k-point, without spin. A cell counts as relaxed if no force is over 0.15 eV/Å. A learned potential proposes how the ions follow a strain or a field, and directions in which it slides are pinned. That can leave one cell's modulus a fifth too high. The moduli are Voigt's averages, an upper bound. Neighbours are counted within 1.32 times the cation's usual distance to its three nearest anions, and their means are over the cations. The mean bond length averages each kind of bond's median. The formation energy is from the elements' crystals and molecules, whose runs had their own cutoff and k-meshes, with no correction. The electrons' responses are plain r²SCAN's. The spectrum is of independent electrons on a finer mesh, with the empty bands raised by HSE06's shift. Tauc's line is fitted where α is 30,000 to 200,000 per cm, and no gap is given where it ends well below the cells' lowest transitions. The index is at 633 nm, from ε∞ in a finite field, with that spectrum's dispersion.", "check_against_measurements": {"summary": "Against measurements on dense films and bulk glasses of oxides and oxynitrides, this method's mean error, and its root-mean-square error in a change, were: density 1% low and 5% (45 cases); Young's modulus 18% low and 21% (29 cases); index 1% high and 3% (34 cases); dielectric constant κ 3% low and 37% (76 cases); Tauc gap 13% low and 23% (31 cases, and 1 with no value). Over amorphous materials of all sorts, they were 1% high and 2% for 50 bond lengths, and 1% high and 13% for 53 coordination numbers. No formation energy or thermal conductivity was compared.", "properties": {"density": {"bar": "met", "least_change_taken_as_resolved": "12%"}, "Young's modulus": {"bar": "missed, with an error in a change of 21% (23% among films), against a bar of 11% and 64% for predicting no change", "least_change_taken_as_resolved": "26%"}, "refractive index": {"bar": "missed, with an error in a change of 4.1% among films, against a bar of 3.5% and 19% for predicting no change", "least_change_taken_as_resolved": "7%"}, "dielectric constant κ": {"bar": "missed, with an error in a change of 37% (45% among films), against a bar of 15% and 90% for predicting no change", "least_change_taken_as_resolved": "57%"}, "Tauc gap": {"bar": "missed, with an error in a change of 23%, against a bar of 9% and 39% for predicting no change", "least_change_taken_as_resolved": "26%"}, "mean bond length": {"bar": "missed, with an error in a change of 2.7% among films, against a bar of 2% and 22% for predicting no change", "least_change_taken_as_resolved": "4%"}, "mean coordination number": {"bar": "missed, with an error in a change of 13% (15% among films), against a bar of 10% and 69% for predicting no change", "least_change_taken_as_resolved": "17%"}}}, "caution": "Some of these results are doubtful; see the notes after them.", "density_g_per_cm3": {"mean": 2.86, "standard_error": 0.023, "cells": 6}, "youngs_modulus_gpa": {"mean": 150.681, "standard_error": 7.946, "cells": 6}, "refractive_index": {"mean": 1.722, "standard_error": 0.005, "cells": 4}, "static_dielectric_constant": {"mean": 7.455, "standard_error": 0.2, "cells": 4}, "tauc_gap_ev": {"mean": 5.445, "standard_error": 0.071, "cells": 4}, "mean_coordination": {"mean": 4.027, "standard_error": 0.016, "cells": 6}, "mean_bond_length_angstrom": {"mean": 1.738, "standard_error": 0.002, "cells": 6}, "formation_energy_ev_per_atom": {"mean": -2.559, "standard_error": 0.012, "cells": 6}, "reuss_lower_bound_on_youngs_modulus_gpa": 129.277, "neighbours": {"Al": {"N": {"number": 1.022, "median_distance_angstrom": 1.886}, "O": {"number": 3.422, "median_distance_angstrom": 1.81}}, "B": {"N": {"number": 1.289, "median_distance_angstrom": 1.446}, "O": {"number": 1.724, "median_distance_angstrom": 1.395}}, "N": {"Al": {"number": 2.333, "median_distance_angstrom": 1.886}, "B": {"number": 1.21, "median_distance_angstrom": 1.446}}, "O": {"Al": {"number": 2.344, "median_distance_angstrom": 1.81}, "B": {"number": 0.485, "median_distance_angstrom": 1.395}}}, "spectrum": {"note": "Near and below the gap it includes the defect states that so fast a quench leaves.", "photon_energy_ev": [4.4, 4.9, 5.4, 5.9, 6.4, 6.9, 7.4, 7.9, 8.4], "epsilon_2": [0.003, 0.017, 0.041, 0.122, 0.299, 0.585, 1.028, 1.417, 1.753]}, "notes_on_the_results": {"known_limit": "Over the 6 cells of amorphous Al₇₁B₂₉ oxynitride with 23% N, 5 of the 76 B atoms have only two neighbours. The learned potential's fast quench often leaves such atoms, so boron's coordination here, and the properties that depend on it, needn't be a real glass's.", "remarks": ["HSE06's highest filled and lowest empty levels at Γ, which may be a defect's, lie 4.74, 4.42, 4.93, 4.21 eV apart in the cells. It puts the six levels on each side of the gap 0.97 eV further apart, on average, than r²SCAN does.", "Tauc's line is fitted to the cells' mean r²SCAN spectrum of independent electrons, raised by that much, where α is 30,000 to 200,000 cm⁻¹. α first reaches 10,000 cm⁻¹ at 5.55 eV and 100,000 cm⁻¹ at 6.90 eV.", "The cells' own indices are 1.735, 1.723, 1.718, 1.713, and those cells' mean density is 2.847 g/cm³."]}, "run_times": ["melt and quench on the learned potential PET-MAD-S 1.6 (with VASP's single points, to correct its pressure), 6 runs (101 to 103 atoms): 4,691 to 7,564 s each on 4 vCPUs (AMD EPYC, Intel Xeon).", "r²SCAN+rVV10 relaxation in VASP, 6 runs (101 to 103 atoms): 228 to 399 s each on 16 vCPUs (AMD EPYC, Intel Xeon).", "r²SCAN response to a field in VASP, 4 runs (101 to 103 atoms): 545 to 950 s each on 16 vCPUs (AMD EPYC, Intel Xeon).", "r²SCAN+rVV10 force constants in VASP, 4 runs (101 to 103 atoms): 315 to 645 s each on 16 vCPUs (AMD EPYC, Intel Xeon).", "r²SCAN+rVV10 elastic constants in VASP, 6 runs (101 to 103 atoms): 596 to 989 s each on 16 vCPUs (AMD EPYC, Intel Xeon).", "HSE06 levels in VASP, 4 runs (101 to 103 atoms): 91 to 121 s each on 16 vCPUs (AMD EPYC, Intel Xeon).", "r²SCAN optical spectrum in VASP, 4 runs (101 to 103 atoms): 445 to 607 s each on 16 vCPUs (AMD EPYC)."]}